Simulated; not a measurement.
{"property": "migration barrier of a dopant or an impurity", "host": "GaN", "host_structure": "wurtzite", "guest": "Al", "defect": "interstitial Al", "charge": 1, "unpaired_electrons": 0, "choice_of_charge": "A rough first look in r²SCAN tried the charges +3 and +1. This one was taken as the lowest of those over part of the gap. It needn't be the stable one at a given Fermi level.", "definition": "The highest point of the lowest path that was found on which the guest can travel without end in at least one direction, counted from the defect's lowest form (a form is a relaxed local minimum), at a fixed charge and spin. As for diffusion in equilibrium, the path needn't pass through that form, though a guest that starts there has to get out of it first. The guest may take a host atom's site while that atom stays beside it (within 3.3 Å for the lowest form, unless the path has a lower one, and about 4.7 Å on the way, or 0.3 Å more in the larger cell). It leaves out the energy to form the defect, and any trapping at others.", "method": "Plane-wave PAW DFT in our DFT code, on the host's r²SCAN lattice, with the supercell fixed and all atoms free. Forms were relaxed from many starts and joined by climbing-image elastic bands, in r²SCAN at 420 eV, in 96 sites with one mean-value k-point. The search then went on from its low forms and hops in 300 sites with one mean-value k-point. In all it took 196 relaxations and 178 bands in r²SCAN. r²SCAN's barrier is from single points on the deciding structures, at 520 eV with 2×2×2 k-points. HSE06's adds to each of those the change from r²SCAN to HSE06 in the 96-site cell, where both relaxed the forms and the bands. HSE06 had no search of its own. The barrier has no spin polarisation. Single points at 420 eV, with the searches' k-points, then tested the lowest form and the highest saddle against r²SCAN's triplet and, if that lay under 2.5 eV above, against a start with opposite spins. Warnings about magnetism can come from those. A charged cell has a uniform background, and no correction, which would nearly cancel in a barrier. There is no zero-point, thermal, spin–orbit or added dispersion term.", "known_errors": "Against measured barriers of interstitials, r²SCAN missed 13 in covalent semiconductors, mostly silicon, by 0.11 eV on average (at worst 0.75 too low); 5 of H, Li and He in TiO₂, SnO₂ and In₂O₃ by 0.42 eV on average (at worst 1.15 too low); and 10 loosely measured ones, most in nitrides, by 0.43 eV on average (at worst 1.15 too low). HSE06 did about as well. None was of a halogen or in HfO₂, ZrO₂ or Al₂O₃, and a measured barrier can include trapping or be along a harder direction. The search can miss a lower form or path. A second one, with other random starts and twice the effort, moved 3 of 97 barriers by over 0.1 eV. VASP, on the same structures, came within 0.02 eV of 18 r²SCAN barriers of closed-shell defects in hosts with a gap, on average, and 0.11 at worst.", "migration_barrier_eV": {"r2SCAN": 1.52, "HSE06": 1.44}, "r2SCAN_barrier_is_for_travel": "within the (0 0 1) plane", "directions": {"about": "These are r²SCAN's as relaxed, and those by extent count from form A. Directions and planes are in the conventional cell, and stand for their equivalents, which together may span more dimensions than one path does. All but the lowest had a lighter search, and so are upper bounds.", "r2SCAN_barriers_by_extent_of_travel_eV": {"within the (0 0 1) plane": 1.52, "in all three dimensions": 1.82}, "if_it_never_rests_on_a_host_site": {"r2SCAN_barrier_eV": 1.2, "from_a_form_whose_r2SCAN_energy_is_eV": 0.31, "which_is": "Al 0.8 Å from a site of Ga, with a displaced Ga atom 2.3 Å from it. Nearest to the guest are 3 N at 1.87 to 1.91 Å and 1 N at 2.28 Å."}}, "path": {"about": "Structures and energies here are r²SCAN's as relaxed, before the final single points, and energies count from form A. A letter stands for all of a form's copies by symmetry, and a hop may be taken either way. Up to five of the lowest forms are listed, with those on the path. Other atoms than those named may lie well off their sites.", "forms": {"A": {"r2SCAN_energy_eV": 0.0, "is": "Al 0.3 Å from a site of Ga, with a displaced Ga atom 2.4 Å from it. Nearest to the guest are 4 N at 1.83 to 1.99 Å."}, "B": {"r2SCAN_energy_eV": 0.04, "is": "Al on a site of Ga, with a displaced Ga atom 2.7 Å from it. Nearest to the guest are 4 N at 1.86 to 1.95 Å."}, "C": {"r2SCAN_energy_eV": 0.06, "is": "Al on a site of Ga, with a displaced Ga atom 2.6 Å from it. Nearest to the guest are 4 N at 1.87 to 2.02 Å."}, "D": {"r2SCAN_energy_eV": 0.31, "is": "Al 0.8 Å from a site of Ga, with a displaced Ga atom 2.3 Å from it. Nearest to the guest are 3 N at 1.87 to 1.91 Å and 1 N at 2.28 Å."}, "E": {"r2SCAN_energy_eV": 0.34, "is": "Al between the sites, with a displaced Ga atom 2.2 Å from it. Nearest to the guest are 4 N at 1.92 to 2.01 Å and 1 Ga at 2.21 Å."}, "F": {"r2SCAN_energy_eV": 0.96, "is": "Al between the sites. Nearest to the guest are 3 N at 1.84 to 1.92 Å."}, "G": {"r2SCAN_energy_eV": 1.04, "is": "Al between the sites. Nearest to the guest are 3 N at 1.87 Å."}, "H": {"r2SCAN_energy_eV": 1.33, "is": "Al between the sites. Nearest to the guest are 3 N at 1.85 to 2.02 Å and 1 Ga at 2.21 Å."}}, "hops": [{"hop": 1, "between": ["G", "F"], "largest_moves": "N by 0.5 Å", "r2SCAN_energies_along_it_eV": [1.04, 1.04, 1.04, 1.01, 0.96]}, {"hop": 2, "between": ["F", "H"], "largest_moves": "Al by 1.1 Å", "r2SCAN_energies_along_it_eV": [0.96, 1.2, 1.52, 1.42, 1.34], "is_the_highest": true}, {"hop": 3, "between": ["H", "H"], "largest_moves": "Al by 1.0 Å", "r2SCAN_energies_along_it_eV": [1.33, 1.38, 1.43, 1.38, 1.33]}], "a_sequence_of_hops_that_repeats": [1, 1, 2, 3, 2], "at_the_highest_saddle": "Nearest to the guest are 2 N at 1.83 to 1.91 Å, 1 Ga at 2.23 Å and 1 N at 2.24 Å.", "r2SCAN_top_of_the_lowest_path_found_that_passes_through_A_as_relaxed_eV": 1.79}, "r2SCAN_as_relaxed_by_sites_in_the_supercell_eV": {"96": 1.5, "300": 1.52, "96, for the larger cell's form and saddle": 1.5}, "structures": {"about": "The cells are the host's r²SCAN ones. The atoms are those within 4.5 Å of the guest, in Å from it, as r²SCAN relaxed them. The saddle needn't lie beside the lowest form.", "space_group": "P6_3mc (186)", "conventional_cell_ang": [[3.183, 0.0, 0.0], [-1.591, 2.757, 0.0], [0.0, 0.0, 5.183]], "supercell_ang": [[0.0, 0.0, 15.55], [15.915, 0.0, 0.0], [-7.957, 13.783, 0.0]], "lowest_form": ["Al 0.00 0.00 0.00", "N -0.07 0.09 1.82", "N 1.39 -0.85 -0.90", "N -1.72 -0.78 -0.24", "N -0.21 1.77 -0.89", "Ga -1.77 0.56 -1.58", "Ga 1.49 -0.88 2.39", "Ga -1.74 -0.87 2.28", "Ga 3.03 0.05 -0.29", "Ga -0.15 1.93 2.37", "Ga 1.42 -2.70 -0.28", "Ga 1.43 2.81 -0.29", "Ga -1.76 -2.71 -0.22", "Ga 1.43 -0.85 -2.89", "Ga -1.76 2.88 -0.21", "N 3.03 0.06 1.67", "N 1.42 -2.70 1.68", "Ga -3.55 -0.01 -0.01", "Ga -0.13 1.89 -3.02", "N 1.42 2.82 1.66", "N 3.00 1.89 -0.93", "N -1.76 -2.74 1.74", "N -0.18 -3.59 -0.93", "N -1.76 2.82 1.71", "N -0.03 0.08 -3.74", "N -3.32 1.83 -0.92", "N -3.43 0.08 1.86", "Ga -1.78 -0.78 -3.40", "Ga 3.02 1.90 2.30", "Ga -0.16 -3.63 2.33"], "highest_saddle": ["Al 0.00 0.00 0.00", "N 1.18 -0.42 1.33", "N -1.73 -0.34 0.74", "Ga 1.56 -0.02 -1.59", "N -0.38 -1.26 -1.81", "Ga -0.32 -1.54 1.80", "N -0.23 2.34 0.75", "Ga -2.03 -0.34 -1.38", "Ga 1.40 1.54 1.56", "Ga -0.20 2.44 -1.27", "Ga -1.88 1.54 1.46", "N -1.86 1.52 -1.85", "N 1.43 1.83 -2.12", "N -0.29 -3.16 0.82", "Ga -0.29 -3.08 -1.16", "Ga 2.90 -1.27 1.48", "N 2.98 -1.23 -1.91", "N 2.92 2.42 0.76", "N -0.33 -1.32 3.64", "Ga -3.44 -1.26 1.40", "Ga -0.28 -1.24 -3.78", "N 1.34 1.54 3.47", "Ga 2.97 2.52 -1.21", "N -1.85 1.50 3.39", "N -3.56 -1.29 -1.86", "Ga 1.34 -0.34 4.02", "N -3.44 2.42 0.77", "N 2.90 -3.08 0.78", "Ga 2.90 -3.04 -1.18", "Ga -3.45 2.45 -1.19", "Ga -0.26 4.25 1.40", "Ga 1.34 -4.04 1.44"]}, "warnings_in_any_run_including_those_set_aside": {"cutoff_below_recommended": "The cutoff of 420 eV is below the recommended 500 eV.", "neb_end_point": "The first end point is at least 0.071 eV higher than another geometry on the same side of the energy maximum, so the barrier from this end point is underestimated.", "barrier_in_doubt": "The path is highest at an end point, so it has no barrier, to the accuracy of force_tolerance.", "lost_moment": "An atom or the cell lost its initial magnetic moment."}, "run_times": ["a first look at one charge, with several r²SCAN relaxations side by side, in our DFT code (97 atoms): 228 s on 16 vCPUs (AMD EPYC).", "a stretch of the search, which is many r²SCAN relaxations and elastic bands, in our DFT code, 8 runs (97 to 301 atoms): 1,055 to 7,545 s each on 16 vCPUs (AMD EPYC).", "r²SCAN single point, in our DFT code, 2 runs (97 atoms): 18 to 23 s each on 16 vCPUs (AMD EPYC).", "r²SCAN single point, at the higher cutoff and on the finer mesh, in our DFT code, 5 runs (301 atoms): 415 to 527 s each on 16 vCPUs (AMD EPYC).", "relaxations in r²SCAN and then in HSE06, in our DFT code, 3 runs (97 atoms): 90 to 144 s each on 16 vCPUs (AMD EPYC).", "elastic bands in r²SCAN and then in HSE06, with their ends' relaxations, in our DFT code, 2 runs (97 atoms): 396 to 496 s each on 16 vCPUs (AMD EPYC).", "HSE06 single point, in our DFT code (97 atoms): 72 s on 16 vCPUs (AMD EPYC).", "r²SCAN single points that test a closed shell against spin-polarised states, in our DFT code (301 atoms): 890 s on 16 vCPUs (AMD EPYC).", "r²SCAN and HSE06 single points that test a closed shell against spin-polarised states, in our DFT code, 2 runs (97 atoms): 401 to 439 s each on 16 vCPUs (AMD EPYC)."]}